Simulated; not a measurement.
{"formula": "K3ZnMn2F9", "space_group": "P-3m1", "property": "magnetocrystalline anisotropy and orbital moments", "method": {"name": "r²SCAN with spin–orbit coupling, in the projected form, by second variation", "program": "dft", "known_error": "On insulators with first-row d³ or high-spin d⁵ ions in our tests, it missed the measured anisotropy by up to 0.35 meV per magnetic atom. On eight of those in the DFT code, second variation missed by up to 0.13 meV, which was half of that crystal's measured value, and gave the wrong sign for one with a tiny anisotropy. r²SCAN has no unique form for spins that can tilt. On 60 random magnets with small cells, in the DFT code but with older PAW data and coarser k-meshes, the spin–orbit part in its multicollinear form, which we trust less, differed from the projected form's by a median of 21%, and had the other sign for 6. In the projected form, second variation came within 10% of self-consistent runs for 56 of the 58 of those that had both."}, "notes": ["The anisotropy is for 0 K, and includes the dipolar energy. We haven't tested the orbital moments against measurements.", "An element's sites are numbered as they come in the structure.", "The remaining notes are on the crystal's structure and ground state.", "In our tests on five chlorides and bromides, the gap in r²SCAN with a U was up to 1.5 eV too narrow. We have tested no fluoride, whose gap may be several eV too narrow.", "r²SCAN+U can choose the wrong magnetic order, or give one to a crystal that really has none."], "caution": "Some of these results are doubtful; see the notes after them.", "values": {"anisotropy_constant_MJ_per_m3": -0.036, "anisotropy_energy_meV_per_magnetic_atom": -0.024, "easy_plane_at_right_angles_to": "c", "direction_is_clear_of_the_known_error": false, "orbital_moments_μB": {"spins along c": {"Mn": 0.002}, "spins along a": {"Mn": 0.002}}}, "structure": {"cell": {"a": 5.86, "c": 7.18}, "sites": [["K", "1a", 0, 0, 0], ["K", "2d", "1/3", "2/3", 0.3339], ["Zn", "1b", 0, 0, 0.5], ["Mn", "2d", "1/3", "2/3", 0.8284], ["F", "3e", 0.5, 0, 0], ["F", "6i", 0.1632, 0.8368, 0.662]], "relaxed_in": "r²SCAN+U (U = 1.7 eV on Mn)", "starting_structure": "a calculated one from the Alexandria database"}, "ground_state": {"method": "r²SCAN+U", "program": "dft", "energy_above_hull_meV_per_atom": 2, "magnetic_order": "antiferromagnetic"}, "notes_on_the_results": {"notes": ["In the calculated order, spins are opposed in all of the Mn–Mn pairs at 4.19 Å and in all at 5.80 Å. The real crystal's pattern can be another.", "Spin–orbit coupling is added to the collinear state by second variation. In r²SCAN the spin moments within atomic spheres are Mn ±4.21, F2 ±0.03 μB. This calculation leaves out the U, so its moments and gap differ from the ground state's. Without spin–orbit coupling, and on a rough k-mesh, the gap is about 3.2 eV.", "The spins come out lying in the plane at right angles to c. Along c they cost 0.0240 meV per magnetic atom more, so K = −0.0360 MJ/m³. K is less than semilocal functionals usually miss by in an insulator, so which direction is easier isn't settled.", "In meV per magnetic atom, the energy along a less that along c is made of +0.0001 from spin–orbit coupling in second variation and −0.0241 from the dipolar fields between the atoms (without a sample's shape). Half the change in each element's spin–orbit energy is K +0.0000, Zn +0.0000, Mn +0.0003, F −0.0001. That splits what two elements cause together equally between them, and would add up to the first part if second order were exact.", "Orbital moments are means over a site's atoms, projected on orthogonalised (Löwdin) atomic orbitals, in second variation, and positive where parallel to the atom's spin.", "The dipolar part is summed over the spin density of the run without spin–orbit coupling. It leaves out each atom's field on itself, taking an atom to be all the points that lie nearest to it. With touching spheres as the atoms, it would be −0.0243 meV per magnetic atom, in place of −0.0241.", "In its projected form, r²SCAN sees the spin density only along the direction that is being tested, so a tilt of the spins away from that direction has no exchange field.", "The finest k-mesh has 512 points, with a smearing of 0.05 eV. The directions are compared by their free energies at that smearing. The PAW data and the cutoff, of 627 eV, are the defaults of the DFT code."]}, "run_times": {"this_property": ["r²SCAN single point (15 atoms, 4×4×4 k-mesh, spin-polarised): 36 s on 4 vCPUs (Intel Xeon).", "NumPy and SciPy, dipolar sum over the spin density: 22 s on 4 vCPUs (Intel Xeon).", "r²SCAN single point with force-theorem magnetic anisotropy, continued from the converged state (15 atoms, 4×4×4 k-mesh, 8×8×8 k-mesh for the non-self-consistent bands, spin-polarised): 4.7 min on 4 vCPUs (Intel Xeon).", "Together these used 23 vCPU-minutes."]}}